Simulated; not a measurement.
{"formula": "PtS2", "space_group": "R-3m", "property": "electric field gradients and quadrupole couplings", "method": {"name": "r²SCAN+rVV10", "program": "dft", "known_error": "In our tests on 74 crystals, 83 quadrupole couplings of various elements lay typically 10% from the measured ones, and within 25% four times in five, though small ones can be far off."}, "notes": ["The gradients are for atoms at rest. Vzz is the tensor's principal value of largest size. A coupling is the size of eQVzz/h, for the isotope's tabulated quadrupole moment Q (Stone, IAEA, INDC(NDS)-0833, 2021).", "Spin–orbit coupling is left out, which can move the gradients at and beside Pt. In our tests it moved some heavy elements' by next to nothing, and Bi's in Bi₂Se₃ by over half.", "The remaining notes are on the crystal's structure and ground state.", "The gap in r²SCAN+rVV10 is typically 20 to 30% too narrow, by our tests."], "structure": {"cell": {"a": 3.529, "c": 16.569}, "sites": [["Pt", "3a", 0, 0, 0], ["S", "6c", 0, 0, 0.2583]], "relaxed_in": "r²SCAN+rVV10", "starting_structure": "a calculated one from the Open Quantum Materials Database"}, "values": {"sites": {"Pt": {"Vzz_1e21_V_per_m2": null}, "S": {"Vzz_1e21_V_per_m2": -6.01, "asymmetry": 0.0, "Vzz_axis": "along c", "isotope": "33S", "quadrupole_coupling_size_MHz": 10.1, "highest_NQR_line_MHz": 5.04}}}, "ground_state": {"method": "r²SCAN+rVV10", "program": "dft", "energy_above_hull_meV_per_atom": 9, "magnetic_order": "none"}, "notes_on_the_results": {"notes": ["In 10²¹ V/m², Vzz comes out as +8.58 (asymmetry 0.00) at Pt. That isn't given as a value, since it's what is left of large parts that cancel, on which our codes have disagreed.", "By Löwdin's projections, S's p orbital along the axis of Vzz holds 1.57 electrons, and the two across it 1.42 each on average. These counts move charge from anions to cations, so they compare only between sites with like neighbours, and to about 0.03 electron. In our tests an imbalance of under 0.2 electron followed the gradient poorly.", "The remaining notes are on the crystal's structure and ground state.", "The crystal lies 9 meV per atom above another structure of this formula, a measured one (COD 1541044) in space group P-3m1."]}, "run_times": {"this_property": ["r²SCAN+rVV10 single point with electric field gradients (3 atoms, 784 k-points): 5 s on 4 vCPUs (AMD EPYC).", "r²SCAN+rVV10 single point (3 atoms, 784 k-points): 4 s on 4 vCPUs (AMD EPYC).", "Together these used 36 vCPU-seconds."]}}